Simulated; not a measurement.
{"formula": "Sr2VWO6", "space_group": "Fm-3m", "property": "relaxed structure and formation energy", "method": {"name": "r²SCAN+U (U = 1 eV on V and 3 eV on W)", "program": "dft", "known_error": "On oxides and halides with a U in our tests, it missed measured formation enthalpies by 0.03 eV per atom and volumes by 1% on average. Its competing phases and elements may have used any of our builds. Put on one zero, their energies agreed within 0.13 meV per atom in nine of ten, but about one magnetic run in fifty ended in another state."}, "notes": ["A learned potential took the relaxation's first steps, and DFT finished it. No distortion of lower symmetry was looked for, except any that an order of spins or orbitals brings, so the crystal may be unstable against one.", "The values with spin–orbit coupling rest on a further run, with no atom moved and the spins started along c. All the others leave it out.", "The hull is built from a list of measured and predicted phases of these elements, in the same method. Most of those were relaxed by a learned potential and then loosely by DFT, which in a few left the potential's cell as it was.", "The energies of the metals with a U, and of O₂, F₂ and Cl₂, each have a shift that is fitted to measured formation enthalpies.", "The formation energy is relative to fcc Sr (ferromagnetic in r²SCAN, unlike the real metal; the moments lower that metal by about 8 meV per Sr atom), V's fitted energy, W's fitted energy and O₂'s fitted energy.", "Our list of phases has no other structure of this formula, so none was compared.", "The relaxed crystal is itself among the listed phases, one from the Materials Project.", "Its gap is called direct or indirect in the zone of the magnetic cell, which is twice as large as the crystal's primitive cell and folds its bands.", "The formation energy isn't corrected for spin–orbit coupling.", "In our tests on oxides, the gap in r²SCAN with a U missed measured ones by 0.5 eV on average, and was about as often too wide as too narrow.", "r²SCAN+U can choose the wrong magnetic order, or give one to a crystal that really has none."], "caution": "Some of these results are doubtful; see the notes after them.", "values": {"formation_energy_eV_per_atom": -2.857, "energy_above_hull_meV_per_atom": 0, "band_gap_eV": 0.49, "gap_is_direct": false, "least_direct_gap_eV": 0.93, "density_g_per_cm3": 6.75, "volume_Å3_per_atom": 12.44, "magnetic_order": "antiferromagnetic", "kind_of_order_is_decided_in_this_method": true, "net_moment_μB_per_formula_unit": 0.0, "band_gap_with_spin_orbit_eV": 0.47, "dimensions_of_bonding": 3, "is_polar": false, "nearest_neighbours_Å": {"W–O": 1.93, "V–O": 2.04, "Sr–O": 2.8}, "neighbours": {"Sr": "12 O at 2.80 Å [SrO₁₂ cuboctahedron]", "V": "6 O at 2.04 Å [VO₆ octahedron]", "W": "6 O at 1.93 Å [WO₆ octahedron]", "O": "1 W at 1.93 Å, 1 V at 2.04 Å (W–O–V 180°) and 4 Sr at 2.80 Å"}, "shortest_distances_of_other_pairs_Å": {"Sr–V": 3.43, "Sr–W": 3.43, "Sr–Sr": 3.96, "V–W": 3.96}, "lowest_mixture_of_other_formulas": [{"formula": "Sr3V2O8", "space_group": "R-3m", "share_of_atoms": 0.65, "formation_energy_eV_per_atom": -3.057, "structure_is_from": "the Materials Project"}, {"formula": "SrWO4", "space_group": "I4_1/a", "share_of_atoms": 0.3, "formation_energy_eV_per_atom": -2.828, "structure_is_from": "the Materials Project"}, {"formula": "W", "share_of_atoms": 0.05}], "energy_above_that_mixture_meV_per_atom": -21}, "structure": {"cell": {"a": 7.925}, "sites": [["Sr", "8c", 0.25, 0.25, 0.25], ["V", "4a", 0, 0, 0], ["W", "4b", 0.5, 0.5, 0.5], ["O", "24e", 0.2569, 0, 0]], "relaxed_in": "r²SCAN+U (U = 1 eV on V and 3 eV on W)", "before_relaxation": {"source": "a calculated one from the Materials Project", "space_group": "Fm-3m", "cell": {"a": 8.085}, "sites": [["Sr", "8c", 0.25, 0.25, 0.25], ["V", "4a", 0, 0, 0], ["W", "4b", 0.5, 0.5, 0.5], ["O", "24e", 0.2585, 0, 0]]}}, "notes_on_the_results": {"notes": ["Through its 12 O, Sr shares faces with 6 Sr, 4 V and 4 W, and corners with 12 Sr. Through its 6 O, V shares faces with 8 Sr, and corners with 6 W. Through its 6 O, W shares faces with 8 Sr, and corners with 6 V.", "The lowest calculated mixture of competing phases rests on the fitted energy of W, with which that metal's compounds are usually off by 0.1 eV for each of its atoms, and seldom by over 0.3. Alloys and other metal-rich compounds of W are left out in r²SCAN+U, and one of them might lower the mixture.", "Occupations of the d shells' natural orbitals, out of 1 for each spin, with U = 1 eV on V and 3 eV on W: V, majority 0.90, 0.86 × 2, 0.19, 0.18 and minority 0.16 × 2, 0.08 × 2, 0.06; W, majority 0.43, 0.40 × 2, 0.38 × 2 and minority 0.39 × 2, 0.38 × 2, 0.30.", "The electrons with a U may settle in several states, and this is the lowest that a search found in this cell."]}, "run_times": {"relaxation_and_ground_state": ["The learned potential PET-OMat, first guess at the structure, which DFT may not use (10 atoms): 12 s on 4 vCPUs (AMD EPYC).", "r²SCAN+U single point, 13 runs: from 4 s (10 atoms, 5×5×5 k-mesh, light settings) to 19 s (20 atoms, 64 k-points, spin-polarised, light settings) on 4 vCPUs (Intel Xeon), summing to 2.2 min.", "r²SCAN+U single point (20 atoms, 150 k-points, spin-polarised): 14 s on 16 vCPUs (Intel Xeon).", "r²SCAN+U relaxation, 3 runs (10 atoms): from 12 s (5×5×5 k-mesh, spin-polarised, 5 steps) to 16 s (7×7×7 k-mesh, 3 steps) on 4 vCPUs (Intel Xeon), summing to 41 s.", "r²SCAN+U relaxation (20 atoms, 72 k-points, spin-polarised, 5 steps): 16 s on 16 vCPUs (Intel Xeon).", "r²SCAN+U search for the lowest filling of the orbitals (20 atoms, 18 k-points, spin-polarised, light settings): 11 s on 4 vCPUs (Intel Xeon).", "r²SCAN+U single point with band energies, 2 runs (20 atoms, 150 k-points, spin-polarised): 19 s (bands at 19 k-points) and 39 s (bands at 80 k-points) on 16 vCPUs (Intel Xeon).", "r²SCAN+U single point with band energies (20 atoms, 64 k-points, bands at 12 k-points, spin-polarised): 23 s on 4 vCPUs (Intel Xeon).", "r²SCAN+U+SOC single point with band energies (20 atoms, 64 k-points, bands at 12 k-points): 20 s on 16 vCPUs (AMD EPYC).", "Together these used 44 vCPU-minutes."]}}